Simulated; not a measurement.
{"formula": "Zr2CoAl3", "space_group": "R-3m", "property": "electric field gradients and quadrupole couplings", "method": {"name": "r²SCAN", "program": "dft", "known_error": "In our tests on 74 crystals, none a known magnet or with a U, 83 quadrupole couplings lay typically 10% from the measured ones, but small ones can be far off, and in four salts with nearly degenerate d orbitals Fe's Mössbauer splittings were mostly 1.6 to 3 times too large."}, "notes": ["The gradients are for atoms at rest. Vzz is the tensor's principal value of largest size. A coupling is the size of eQVzz/h, for the isotope's tabulated quadrupole moment Q (Stone, IAEA, INDC(NDS)-0833, 2021).", "The remaining notes are on the crystal's structure and ground state.", "r²SCAN puts the magnetic metals Cr, Fe and Co too low in energy beside many of their compounds, so one that has been made can seem unstable, most of all where that element is among its competing phases.", "A non-collinear magnetic order, of which none was calculated, may be lower.", "r²SCAN can give a metal moments that are too large, or that the real one lacks, and can choose the wrong order."], "caution": "Some of these results are doubtful; see the notes after them.", "values": {"sites": {"Zr": {"Vzz_1e21_V_per_m2": -0.53, "asymmetry": 0.41, "isotope": "91Zr", "quadrupole_coupling_size_MHz": 2.24, "highest_NQR_line_MHz": 0.653}, "Co": {"Vzz_1e21_V_per_m2": 2.31, "asymmetry": 0.18, "isotope": "59Co", "quadrupole_coupling_size_MHz": 23.5, "highest_NQR_line_MHz": 5.01}, "Al": {"Vzz_1e21_V_per_m2": -1.47, "asymmetry": 0.6, "Vzz_axis": "along c", "isotope": "27Al", "quadrupole_coupling_size_MHz": 5.2, "highest_NQR_line_MHz": 1.47}}}, "structure": {"cell": {"a": 5.247, "c": 12.611}, "sites": [["Zr", "6c", 0, 0, 0.3733], ["Co", "3a", 0, 0, 0], ["Al", "9d", 0.5, 0, 0.5]], "relaxed_in": "r²SCAN", "starting_structure": "a calculated one from the Materials Project"}, "ground_state": {"method": "r²SCAN", "program": "dft", "energy_above_hull_meV_per_atom": 16, "magnetic_order": "antiferromagnetic"}, "notes_on_the_results": {"notes": ["By Löwdin's projections, Al's p orbital along the axis of Vzz holds 0.98 electrons, and the two across it 0.78 each on average. These counts move charge from anions to cations, so they compare only between sites with like neighbours, and to about 0.03 electron. In our tests such counts followed large changes of a gradient, but not always those of about 10%.", "At Zr and Co, a coarser mesh of k-points may change the gradient by up to a quarter, or by 0.04 × 10²¹ V/m² where it is small.", "The gradients are those of the magnetic state, whose order, uneven filling of the orbitals or slight distortion can give a site a gradient or an asymmetry that the structure's symmetry forbids. Where it makes a site's atoms differ, the largest is given. Vzz runs from −1.47 to −1.37 at Al. An NQR line leaves out the hyperfine field of that order, which would split it.", "The remaining notes are on the crystal's structure and ground state.", "Another structure of this formula, one from Alexandria in space group P6_3/mmc, lies 12 meV per atom below the crystal."]}, "run_times": {"this_property": ["r²SCAN single point with electric field gradients, 2 runs (12 atoms, spin-polarised): 25 s (500 k-points) and 31 s (864 k-points) on 16 vCPUs (AMD EPYC).", "r²SCAN single point (12 atoms, 512 k-points, spin-polarised): 31 s on 16 vCPUs (AMD EPYC).", "Together these used 23 vCPU-minutes."]}}